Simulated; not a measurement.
{"formula": "Rb2CO3", "space_group": "Pnma", "property": "elastic stiffness", "method": {"name": "r²SCAN, from the stresses under strains of about 1% with the atoms relaxed, at 0 K", "program": "dft", "known_error": "In our tests of r²SCAN on semiconductors and insulators without moments, the bulk modulus was typically 6% from the measured one (167 crystals), and the shear modulus 4%, mostly too high (57)."}, "notes": ["The constants are the independent ones, in Voigt's notation, with x along a and y in the plane of a and b.", "The remaining notes are on the crystal's structure and ground state.", "The gap in r²SCAN is typically 20 to 30% too narrow, by our tests."], "structure": {"cell": {"a": 7.484, "b": 5.952, "c": 9.98}, "sites": [["Rb", "4c", 0.0329, 0.25, 0.2265], ["Rb", "4c", 0.1841, 0.25, 0.5823], ["C", "4c", 0.2568, 0.25, 0.9176], ["O", "4c", 0.3221, 0.25, 0.0379], ["O", "8d", 0.2258, 0.0618, 0.8575]], "relaxed_in": "r²SCAN", "starting_structure": "a calculated one from the Materials Project"}, "values": {"bulk_modulus_GPa": null, "shear_modulus_GPa": null, "young_modulus_GPa": null, "poisson_ratio": null, "elastically_stable": false, "elastic_constants_GPa": {"C11": 18.0, "C12": 18.6, "C13": 15.2, "C22": 64.9, "C23": 17.7, "C33": 42.3, "C44": 19.4, "C55": 5.5, "C66": -9.0}, "density_g_per_cm3": 3.45}, "measured": ["Measured on Rb2CO3 (P21/c): density 3.5 g/cm³.", "Measured on Rb2CO3 (P21/c): density 3.47 g/cm³."], "ground_state": {"method": "r²SCAN", "program": "dft", "energy_above_hull_meV_per_atom": 0, "magnetic_order": "none"}, "notes_on_the_results": {"notes": ["The crystal is mechanically unstable, and has no moduli: the strain ε₆ lowers its energy."]}, "run_times": {"this_property": ["r²SCAN relaxation in a fixed cell for the elastic constants, 7 runs (24 atoms, 54 k-points): from 18 s (1 step) to 74 s (6 steps) on 4 vCPUs (Intel Xeon 6975P-C), summing to 5.4 min."]}}